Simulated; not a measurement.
{"formula": "C14H11F2N3S", "space_group": "P-1", "property": "effective masses", "method": {"name": "r²SCAN+rVV10 without spin–orbit coupling or phonons, as the bare bands' conductivity masses, averaged over each edge's carriers at 300 K", "program": "The DFT code and BoltzTraP2 26.3.1"}, "notes": ["A carrier's mass is the harmonic mean over directions.", "The distance to the next band is the least at one k-point, among the states within 0.1 eV of the edge.", "A density-of-states mass gives the effective density of states at 300 K, and can lie under the conductivity mass where a band isn't parabolic.", "Values are capped at 50 mₑ. A heavier mass is only rough, and the interpolation's noise can make it far too light.", "Coordinates of k are in the reciprocal axes of the conventional cell.", "The remaining notes are on the crystal's structure and ground state.", "In a crystal of molecules, the gap in r²SCAN+rVV10 was typically 35 to 45% narrower than by G₀W₀ in our tests."], "caution": "The crystal's structure or ground state is in some doubt; see the notes after the results.", "values": {"electron_mass_mₑ": 7.2, "electron_masses_by_direction_mₑ": {"along a": 3.0, "at 6° from c": 15, "at 6° from the normal to the ac plane": "over 50"}, "electron_density_of_states_mass_mₑ": 7.2, "effective_density_of_conduction_states_at_300_K_per_cm3": 4.8e+20, "conduction_bottom_at": "zone-boundary point k = (0, 0, 0.5)", "distance_to_the_next_conduction_band_eV": 0.19, "hole_mass_mₑ": 34, "hole_masses_by_direction_mₑ": {"at 5° from b": 21, "at 8° from the normal to the bc plane": 30, "at 3° from the normal to the ab plane": "over 50"}, "hole_density_of_states_mass_mₑ": 14, "effective_density_of_valence_states_at_300_K_per_cm3": 1.4e+21, "valence_top_at": "near k = (0.33, −0.2, 0)", "distance_to_the_next_valence_band_eV": 0.03}, "structure": {"cell": {"a": 7.195, "b": 8.709, "c": 10.876, "alpha": 104.57, "beta": 91.94, "gamma": 110.22}, "sites": [["C", "2i", 0.0247, 0.3029, 0.3654], ["C", "2i", 0.0471, 0.8152, 0.4535], ["C", "2i", 0.0753, 0.3025, 0.4903], ["C", "2i", 0.1581, 0.8182, 0.6989], ["C", "2i", 0.1605, 0.4212, 0.2977], ["C", "2i", 0.2232, 0.9349, 0.5249], ["C", "2i", 0.2313, 0.4855, 0.0347], ["C", "2i", 0.2326, 0.639, 0.1169], ["C", "2i", 0.2425, 0.3468, 0.0742], ["C", "2i", 0.2484, 0.483, 0.9055], ["C", "2i", 0.2853, 0.9386, 0.6479], ["C", "2i", 0.3009, 0.1894, 0.2075], ["C", "2i", 0.2689, 0.0631, 0.0771], ["C", "2i", 0.3458, 0.5566, 0.3832], ["H", "2i", 0.0069, 0.8135, 0.3563], ["H", "2i", 0.0725, 0.4809, 0.2569], ["H", "2i", 0.2133, 0.3953, 0.5466], ["H", "2i", 0.1204, 0.9639, 0.0555], ["H", "2i", 0.2231, 0.1274, 0.2762], ["H", "2i", 0.3051, 0.631, 0.4671], ["H", "2i", 0.4268, 0.0307, 0.701], ["H", "2i", 0.3795, 0.0034, 0.0678], ["H", "2i", 0.4602, 0.2542, 0.2441], ["H", "2i", 0.4423, 0.4973, 0.4147], ["H", "2i", 0.4308, 0.6429, 0.3309], ["N", "2i", 0.2198, 0.3165, 0.1879], ["N", "2i", 0.2382, 0.7693, 0.1816], ["N", "2i", 0.2658, 0.4828, 0.7996], ["S", "2i", 0.2977, 0.19, 0.9643], ["F", "2i", 0.2144, 0.821, 0.8198], ["F", "2i", 0.3403, 0.0537, 0.4737]], "relaxed_in": "r²SCAN+rVV10", "starting_structure": "a measured one from the Crystallography Open Database"}, "ground_state": {"method": "r²SCAN+rVV10", "program": "dft", "energy_above_hull_meV_per_atom": 334, "magnetic_order": "none"}, "notes_on_the_results": {"notes": ["Electrons, whose edge lies at the zone-boundary point k = (0, 0, 0.5): 2.98 mₑ along a, 15.1 at 6° from c and 71 at 6° from the normal to the ac plane, with a harmonic mean of 7.22. Their density-of-states mass, with all bands and valleys, is 7.20 mₑ. At the edge's own wavevector, the next band lies 0.36 eV higher. Among the states within 0.1 eV of the edge, that vertical distance falls to about 0.19 eV.", "Holes, whose edge lies at a point near k = (0.33, −0.2, 0): 20.7 mₑ at 5° from b, 29.9 at 8° from the normal to the bc plane and 180 at 3° from the normal to the ab plane, with a harmonic mean of 34.3. Their density-of-states mass, with all bands and valleys, is 14.3 mₑ. At the edge's own wavevector, the next band lies 0.09 eV lower. Among the states within 0.1 eV of the edge, that vertical distance falls to about 0.03 eV.", "The remaining notes are on the crystal's structure and ground state.", "Its volume ends 8% smaller and its cell's a ends 6% shorter than in the measured structure from which it began. The calculation leaves out thermal and zero-point expansion."], "on_the_method": {"known_error": "We have no test on crystals of molecules or on bands as narrow as its electrons' and holes', whose masses depend strongly on the functional, and whose real carriers often hop as small polarons."}}, "run_times": {"this_property": ["r²SCAN+rVV10 single point with band energies, 5 runs (62 atoms, 24 k-points): from 13 s (bands at 1 k-point) to 44 s (bands at 320 k-points) on 16 vCPUs, summing to 2.7 min.", "BoltzTraP2, band interpolation and Boltzmann transport (62 atoms, 6 bands, 310 irreducible k-points): 3 s on 4 vCPUs (Intel Xeon).", "Together these used 43 vCPU-minutes."]}}